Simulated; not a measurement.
{"material": "amorphous SiO₂/largely crystalline HfO₂ with an oxide layer of 50% Ca and 50% Ce, at 10.9×10¹⁴ cations/cm²", "family": "thinner and thicker dipole layers between amorphous silica and largely crystalline hafnia", "design": {"dopant": "Ca", "codopant": "Ce", "share": 50, "cations": 12}, "added_cations_1e14_per_cm2": {"Ca": 5.44, "Ce": 5.44}, "method": "Learned potentials made this structure. NEP89 quenched the two films, and PET-MAD relaxed them, and then, with every mass set to 25 u, melted the middle of the stack at 5000 K, held it at 3200 K for 4.5 ps, cooled it to 1400 K in 9 ps and then to 100 K, and relaxed it. r²SCAN at 500 eV (PAW, Γ point, dipole correction) then relaxed it for up to 12 steps, towards 0.12 eV/Å. Atoms tagged 0 stayed where the potentials put them, and those tagged 2 moved as one body. The undoped stacks' and crystalline oxides' values were calculated beforehand in the DFT code, with the same PAW files. A threshold shift is the vacuum step of a blank, which is the same stack with a layer of HfO₂, less this stack's. The blank's layer has as many cations as this one. What HSE06 adds to the blank is taken from a blank with eight. No cell was tested for whether bonds still join the silica to the hafnia.", "check_against_measurements": "At this dose the method failed its check. With La, Al and Y, mean shifts from the blank were 0.37 V off, where predicting no shift gives 0.29, though the three came out in the measured order. From the stack with no layer, which wasn't the check's zero, they were 0.20 V off. The measured values were interpolated or scaled from other doses, and the other elements and quantities are unchecked at this one. No measured shift was compared for Ca. No measured shift was compared for Ce.", "limits": "There is no silicon channel, gate metal or fixed charge, and the layer was put at the interface by hand. The potentials have no explicit long-range electrostatics. PET-MAD's energies favour large dipoles more than r²SCAN's do, so it probably exaggerates differences between layers. The slab's free faces can set its gap. The melt's height is fixed by an assumed volume for each oxide, which the added thickness mostly repeats.", "note": "This is one small glass. Its step scatters from glass to glass by 0.6 to 1.2 V, depending on the layer, so only the mean of many is a prediction. A state's shares are as the DFT code divides it among the atoms, and another division would give other shares.", "zero_of_the_shifts": "The blank only adds HfO₂ to HfO₂, which should shift nothing, yet its vacuum step lies 0.41 ± 0.05 V from that of the stack with no layer, for an unknown cause. So the zero of these shifts is unsure by about that much, and those from the blank were mostly more negative than the measured ones.", "threshold_shift_of_all_cells_V": {"mean": -0.842, "standard_error": 0.06, "cells": 122, "mean_from_the_stack_with_no_layer": -0.416}, "r2SCAN": {"vacuum_step_hafnia_less_silica_eV": -0.827, "slab_gap_eV": 1.075, "highest_filled_state_shares": {"O": 0.95, "Si": 0.0, "Hf": 0.05, "Ce": 0.0, "Ca": 0.0}, "lowest_empty_state_shares": {"O": 0.04, "Si": 0.0, "Hf": 0.0, "Ce": 0.96, "Ca": 0.0}, "threshold_shift_V": -0.966, "largest_force_left_eV_per_angstrom": 1.62, "dopants": {"Ca": {"effective_coordination_number": 5.23, "oxygen_bond_angstrom": 2.344, "share_of_its_oxygens_on_Si": 0.43, "share_of_its_oxygens_on_Hf": 0.64}, "Ce": {"effective_coordination_number": 5.37, "oxygen_bond_angstrom": 2.255, "share_of_its_oxygens_on_Si": 0.53, "share_of_its_oxygens_on_Hf": 0.47}}, "Si_O_Si_bridges": 37, "oxygens_on_one_Si": 22, "O_O_bonds": 0}, "structure_from_the_learned_potentials": {"cell_angstrom": [10.5, 10.5, 30.0], "elements": "O O O O O O Si Si Si O O O Si O Si Si Si Si O O O O O Si O O O Si O O Si O O O Si O O O Si O O Si O O O O O Si Si O Si O O O O O Si O O Si O Si O Si Si Si O O Si O O O O Hf Hf O Hf Hf O O Hf O O O Hf O O O O O O O Hf O Hf O O O O O Hf Hf O O O Hf Hf Hf O Hf O Hf O O O Hf O Hf O O O O O Hf O O O O O Hf O O Hf O Hf O O O Hf O O Hf Hf O O O Ce Ce O O O O O O O Ca Ce Ca O Ca Ca Ca Ce O Ce O Ca Ce O O O O O O", "tags": "110011000000110100011000011101011011011011000001000010111000010101010111122221121222212121222121212221222112111121121212212111122212111111112212111111111111111111111111111111", "positions_angstrom": [[3.487, 7.372, 10.609], [2.791, 0.866, 10.797], [2.245, 6.961, 5.921], [9.739, 0.756, 5.134], [0.306, 1.105, 10.842], [7.683, 0.246, 10.149], [4.377, 3.445, 6.702], [8.325, 4.834, 6.483], [2.793, 5.748, 6.849], [3.972, 4.904, 6.07], [1.731, 2.239, 8.772], [9.006, 8.667, 5.462], [4.066, 0.505, 11.729], [7.409, 6.444, 19.167], [6.05, 4.673, 8.711], [9.291, 1.84, 15.498], [5.438, 9.182, 6.539], [8.047, 7.608, 6.259], [8.058, 1.578, 6.905], [3.767, 9.228, 19.103], [0.676, 9.156, 18.936], [2.16, 9.079, 7.672], [0.265, 2.458, 6.711], [9.608, 6.411, 8.494], [4.755, 3.789, 8.263], [5.23, 5.793, 9.626], [5.505, 4.404, 12.97], [0.32, 10.035, 11.247], [3.973, 8.956, 5.863], [7.121, 0.305, 12.873], [6.451, 1.424, 6.783], [1.775, 3.149, 11.456], [0.863, 8.652, 15.737], [10.213, 9.863, 7.342], [1.106, 4.593, 11.024], [2.366, 5.066, 10.061], [1.187, 9.284, 5.264], [7.386, 4.315, 9.615], [0.788, 2.369, 19.107], [9.506, 5.06, 7.595], [10.237, 4.052, 10.225], [5.632, 5.813, 13.814], [5.422, 9.258, 8.182], [1.712, 4.614, 7.321], [3.032, 2.526, 6.589], [6.487, 8.022, 6.132], [5.645, 2.652, 6.071], [3.545, 6.073, 9.682], [9.346, 2.083, 6.045], [3.34, 6.514, 8.162], [2.411, 8.58, 6.136], [6.914, 4.845, 7.33], [4.422, 1.615, 12.831], [8.411, 7.38, 7.868], [0.601, 9.284, 9.855], [3.463, 8.139, 14.935], [1.643, 1.909, 10.39], [0.404, 7.352, 8.265], [8.251, 6.157, 5.546], [1.647, 2.975, 7.343], [6.047, 0.08, 5.979], [8.712, 4.691, 10.489], [5.942, 1.275, 8.316], [7.788, 10.014, 11.632], [10.173, 9.781, 5.72], [6.37, 1.189, 9.88], [8.738, 3.546, 5.561], [5.16, 0.269, 10.497], [0.667, 8.96, 8.285], [6.44, 2.417, 10.89], [8.396, 1.07, 16.634], [5.241, 7.087, 12.926], [1.723, 1.953, 20.395], [2.059, 4.466, 23.333], [9.056, 4.459, 23.339], [0.307, 0.324, 23.042], [0.312, 7.049, 24.435], [10.46, 9.368, 14.194], [3.944, 6.575, 19.178], [7.31, 5.574, 23.055], [5.607, 10.455, 19.165], [7.31, 0.325, 23.048], [5.562, 5.905, 24.866], [0.292, 3.046, 22.85], [3.808, 1.796, 24.434], [3.817, 3.984, 18.956], [2.057, 0.656, 24.852], [9.12, 6.228, 10.025], [5.556, 3.094, 24.819], [9.75, 2.05, 19.332], [2.067, 8.349, 24.798], [3.826, 8.298, 22.846], [0.303, 1.797, 24.434], [0.356, 5.388, 14.731], [3.817, 7.051, 24.434], [0.96, 3.955, 18.616], [9.063, 8.346, 24.812], [8.373, 4.517, 12.05], [2.063, 5.909, 24.858], [2.051, 3.096, 24.8], [5.562, 9.711, 23.33], [2.293, 0.035, 19.532], [9.059, 0.651, 24.859], [3.812, 0.325, 23.04], [5.567, 8.347, 24.809], [7.409, 8.013, 20.703], [3.973, 6.909, 16.322], [5.562, 4.46, 23.342], [2.163, 7.08, 20.925], [3.686, 2.994, 20.765], [2.276, 4.426, 21.135], [5.634, 5.307, 19.381], [5.554, 0.651, 24.857], [8.962, 4.189, 21.179], [2.062, 6.256, 17.161], [7.306, 1.797, 24.441], [5.193, 0.897, 17.424], [9.058, 9.71, 23.332], [8.222, 2.738, 14.64], [9.065, 5.904, 24.863], [3.816, 3.046, 22.853], [5.588, 5.862, 17.328], [3.814, 5.573, 23.049], [4.005, 7.977, 20.748], [7.097, 3.951, 18.633], [5.378, 4.11, 21.091], [0.449, 6.576, 19.249], [9.05, 3.094, 24.817], [7.304, 3.044, 22.856], [2.06, 9.715, 23.326], [9.055, 9.518, 21.067], [0.309, 5.572, 23.049], [0.303, 8.085, 20.758], [7.094, 1.22, 19.27], [2.244, 5.566, 19.472], [9.13, 6.951, 20.925], [6.996, 8.974, 18.937], [1.976, 9.604, 21.231], [0.296, 7.675, 17.38], [5.499, 2.69, 15.357], [0.306, 8.296, 22.849], [7.315, 7.051, 24.441], [0.842, 4.518, 16.418], [7.316, 8.295, 22.851], [9.018, 8.529, 17.202], [5.698, 8.192, 16.209], [6.724, 2.427, 17.059], [6.649, 2.569, 13.097], [9.635, 5.924, 17.14], [0.809, 5.695, 12.125], [10.211, 2.904, 16.27], [5.584, 9.48, 21.154], [1.546, 1.326, 18.049], [7.054, 8.583, 11.453], [10.037, 0.728, 14.604], [5.438, 9.076, 14.078], [7.325, 7.176, 16.952], [8.22, 2.002, 21.019], [9.362, 9.762, 11.916], [2.85, 7.632, 12.827], [8.96, 10.412, 18.564], [3.466, 2.36, 17.284], [5.392, 8.436, 10.196], [4.091, 9.491, 12.257], [9.254, 5.869, 13.616], [4.369, 5.58, 14.881], [3.641, 3.471, 14.042], [9.131, 5.034, 19.406], [4.058, 1.187, 19.911], [5.687, 6.851, 20.921], [2.429, 3.578, 15.846], [1.18, 9.439, 12.516], [7.092, 5.94, 14.575], [9.138, 7.946, 13.994]]}, "structure_after_r2SCAN": {"cell_angstrom": [10.5, 10.5, 30.0], "elements": "O O O O O O Si Si Si O O O Si O Si Si Si Si O O O O O Si O O O Si O O Si O O O Si O O O Si O O Si O O O O O Si Si O Si O O O O O Si O O Si O Si O Si Si Si O O Si O O O O Hf Hf O Hf Hf O O Hf O O O Hf O O O O O O O Hf O Hf O O O O O Hf Hf O O O Hf Hf Hf O Hf O Hf O O O Hf O Hf O O O O O Hf O O O O O Hf O O Hf O Hf O O O Hf O O Hf Hf O O O Ce Ce O O O O O O O Ca Ce Ca O Ca Ca Ca Ce O Ce O Ca Ce O O O O O O", "tags": "110011000000110100011000011101011011011011000001000010111000010101010111122221121222212121222121212221222112111121121212212111122212111111112212111111111111111111111111111111", "positions_angstrom": [[3.502, 7.305, 10.686], [2.942, 0.959, 10.716], [2.245, 6.961, 5.921], [9.739, 0.756, 5.134], [0.418, 1.109, 10.894], [7.816, 0.86, 10.301], [4.377, 3.445, 6.702], [8.325, 4.834, 6.483], [2.793, 5.748, 6.849], [3.972, 4.904, 6.07], [1.731, 2.239, 8.772], [9.006, 8.667, 5.462], [4.156, 0.576, 11.712], [7.944, 6.259, 18.346], [6.05, 4.673, 8.711], [9.734, 1.711, 14.994], [5.438, 9.182, 6.539], [8.047, 7.608, 6.259], [8.058, 1.578, 6.905], [4.238, 8.908, 18.194], [1.214, 8.913, 18.097], [2.16, 9.079, 7.672], [0.265, 2.458, 6.711], [9.608, 6.411, 8.494], [4.755, 3.789, 8.263], [5.271, 5.819, 9.603], [5.484, 4.626, 12.486], [0.352, 10.033, 11.247], [3.973, 8.956, 5.863], [7.084, 0.34, 12.833], [6.451, 1.424, 6.783], [1.782, 3.204, 11.404], [1.33, 7.803, 14.621], [10.213, 9.863, 7.342], [1.112, 4.601, 10.811], [2.465, 4.991, 9.984], [1.187, 9.284, 5.264], [7.414, 4.21, 9.548], [1.237, 2.112, 18.416], [9.506, 5.06, 7.595], [10.287, 3.989, 10.015], [5.792, 5.971, 13.365], [5.422, 9.258, 8.182], [1.712, 4.614, 7.321], [3.032, 2.526, 6.589], [6.487, 8.022, 6.132], [5.645, 2.652, 6.071], [3.588, 6.079, 9.669], [9.346, 2.083, 6.045], [3.34, 6.514, 8.162], [2.411, 8.58, 6.136], [6.914, 4.845, 7.33], [4.462, 1.69, 12.822], [8.411, 7.38, 7.868], [0.516, 9.322, 9.826], [3.765, 8.444, 15.145], [1.709, 1.915, 10.37], [0.404, 7.352, 8.265], [8.251, 6.157, 5.546], [1.647, 2.975, 7.343], [6.047, 0.08, 5.979], [8.764, 4.594, 10.351], [5.942, 1.275, 8.316], [7.847, 10.264, 11.533], [10.173, 9.781, 5.72], [6.306, 1.359, 9.869], [8.738, 3.546, 5.561], [5.318, 0.233, 10.555], [0.667, 8.96, 8.285], [5.935, 2.644, 10.716], [8.844, 0.795, 16.025], [5.635, 7.384, 12.609], [2.283, 1.664, 19.621], [2.61, 4.224, 22.488], [9.608, 4.218, 22.494], [0.859, 0.082, 22.196], [0.864, 6.807, 23.589], [10.401, 9.128, 14.068], [4.414, 6.363, 18.31], [7.862, 5.333, 22.209], [6.07, 9.984, 17.997], [7.862, 0.084, 22.203], [6.113, 5.663, 24.02], [0.843, 2.804, 22.005], [4.36, 1.554, 23.589], [4.358, 3.753, 18.135], [2.609, 0.414, 24.006], [9.086, 6.165, 10.002], [6.107, 2.852, 23.974], [10.212, 1.783, 18.72], [2.619, 8.107, 23.952], [4.378, 8.056, 22.001], [0.855, 1.555, 23.588], [0.785, 4.741, 13.984], [4.369, 6.809, 23.588], [1.404, 3.72, 17.982], [9.614, 8.104, 23.966], [8.489, 4.328, 11.913], [2.615, 5.667, 24.012], [2.602, 2.854, 23.955], [6.114, 9.469, 22.484], [2.806, -0.202, 18.662], [9.61, 0.409, 24.014], [4.363, 0.084, 22.194], [6.119, 8.105, 23.964], [7.938, 7.783, 19.89], [4.439, 6.917, 16.131], [6.113, 4.218, 22.497], [2.666, 6.8, 20.116], [4.24, 2.682, 19.893], [2.875, 4.135, 20.312], [6.159, 5.092, 18.583], [6.105, 0.409, 24.012], [9.5, 4.001, 20.367], [2.506, 5.969, 16.514], [7.858, 1.555, 23.596], [5.721, 0.488, 16.253], [9.61, 9.468, 22.487], [8.544, 2.546, 14.229], [9.617, 5.662, 24.018], [4.368, 2.805, 22.008], [6.15, 5.731, 16.595], [4.366, 5.331, 22.204], [4.497, 7.76, 19.937], [7.679, 3.718, 18.027], [5.98, 3.746, 20.225], [0.92, 6.353, 18.414], [9.601, 2.852, 23.972], [7.856, 2.802, 22.011], [2.612, 9.473, 22.481], [9.623, 9.209, 20.216], [0.86, 5.33, 22.203], [0.808, 7.844, 19.939], [7.366, 0.96, 18.306], [2.727, 5.308, 18.709], [9.648, 6.684, 20.133], [7.747, 8.77, 18.105], [2.598, 9.331, 20.366], [0.867, 7.469, 16.537], [5.89, 2.858, 14.905], [0.858, 8.055, 22.003], [7.866, 6.809, 23.596], [1.312, 4.264, 15.784], [7.868, 8.053, 22.006], [9.788, 8.67, 16.089], [6.169, 8.279, 16.024], [7.255, 2.211, 16.431], [6.702, 2.804, 12.848], [10.025, 5.918, 16.207], [0.709, 5.803, 11.748], [10.433, 2.839, 15.927], [6.098, 9.19, 20.203], [1.937, 1.115, 17.278], [7.315, 8.875, 10.925], [10.672, 0.656, 14.248], [5.507, 9.612, 14.225], [7.869, 7.177, 16.207], [8.225, 2.158, 19.952], [9.382, 9.896, 11.949], [2.938, 7.81, 13.085], [9.548, 10.23, 17.914], [4.008, 2.052, 16.382], [5.412, 8.406, 10.312], [4.107, 9.592, 12.304], [9.536, 5.718, 13.374], [4.454, 5.907, 14.369], [3.448, 3.745, 13.18], [9.655, 4.882, 18.627], [4.593, 0.924, 18.775], [6.17, 6.582, 20.08], [2.802, 3.293, 15.172], [1.187, 9.3, 12.403], [7.249, 5.761, 14.112], [8.98, 7.755, 13.792]]}, "run_times": ["melt and quench of 2 cells with the learned potential PET-MAD, 64 runs (174 atoms): 2,897 to 6,172 s each on 4 vCPUs (AMD EPYC, Intel Xeon).", "r²SCAN relaxation, 128 runs (174 atoms): 492 to 6,508 s each on 16 vCPUs (AMD EPYC, Intel Xeon).", "HSE06 single point, 3 runs (174 atoms): 1,021 to 1,399 s each on 16 vCPUs (Intel Xeon)."]}